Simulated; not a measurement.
{"material": "amorphous SiO₂/largely crystalline HfO₂ with an oxide layer of 50% Mg and 50% U", "family": "dipole layers between amorphous silica and largely crystalline hafnia", "design": {"dopant": "U", "codopant": "Mg", "share": 50}, "added_cations_1e14_per_cm2": {"Mg": 3.63, "U": 3.63}, "method": "Learned potentials made this structure. NEP89 quenched the two films, and PET-MAD relaxed them, and then, with every mass set to 25 u, melted the middle of the stack at 5000 K, held it at 3200 K for 4.5 ps, cooled it to 1400 K in 9 ps and then to 100 K, and relaxed it. r²SCAN at 500 eV (PAW, Γ point, dipole correction) then relaxed it for up to 12 steps, towards 0.12 eV/Å. Atoms tagged 0 stayed where the potentials put them, and those tagged 2 moved as one body. The undoped stacks' and crystalline oxides' values were calculated beforehand in the DFT code, with the same PAW files. A threshold shift is the vacuum step of a blank, which is the same stack with a layer of HfO₂, less this stack's.", "check_against_measurements": "This method missed its check: for six elements, differences between mean shifts were 0.32 V off, where 0.25 was allowed and predicting no change gives 0.44. That supports a large change's direction, and not its size. The other quantities are unchecked. No measured shift was compared for U.", "limits": "There is no silicon channel, gate metal or fixed charge, and the layer was put at the interface by hand. The potentials have no explicit long-range electrostatics. PET-MAD's energies favour large dipoles more than r²SCAN's do, so it probably exaggerates differences between layers. The slab's free faces can set its gap. The melt's height is fixed by an assumed volume for each oxide, which the added thickness mostly repeats.", "note": "This is one small glass. Its step scatters from glass to glass by 0.6 to 1.2 V, depending on the layer, so only the mean of many is a prediction. A state's shares are as the DFT code divides it among the atoms, and another division would give other shares.", "zero_of_the_shifts": "The blank only adds HfO₂ to HfO₂, which should shift nothing, yet its vacuum step lies 0.26 ± 0.05 V from that of the stack with no layer, for an unknown cause. So the zero of these shifts is unsure by about that much, and those from the blank were mostly more negative than the measured ones.", "threshold_shift_of_all_cells_V": {"mean": -0.366, "standard_error": 0.068, "cells": 126, "mean_from_the_stack_with_no_layer": -0.092}, "r2SCAN": {"vacuum_step_hafnia_less_silica_eV": -1.086, "slab_gap_eV": 1.301, "highest_filled_state_shares": {"O": 0.95, "Si": 0.0, "Hf": 0.05, "U": 0.0, "Mg": 0.0}, "lowest_empty_state_shares": {"O": 0.12, "Si": 0.0, "Hf": 0.0, "U": 0.87, "Mg": 0.0}, "threshold_shift_V": -0.439, "largest_force_left_eV_per_angstrom": 1.059, "dopants": {"Mg": {"effective_coordination_number": 4.21, "oxygen_bond_angstrom": 2.034, "share_of_its_oxygens_on_Si": 0.53, "share_of_its_oxygens_on_Hf": 0.71}, "U": {"effective_coordination_number": 5.24, "oxygen_bond_angstrom": 2.062, "share_of_its_oxygens_on_Si": 0.26, "share_of_its_oxygens_on_Hf": 0.68}}, "Si_O_Si_bridges": 40, "oxygens_on_one_Si": 16, "O_O_bonds": 0}, "structure_from_the_learned_potentials": {"cell_angstrom": [10.5, 10.5, 29.0], "elements": "O Si Si O O O Si O O O O Si O Si Si O Si Si O O O Si Si O O O O O O O O O Si O O O Si Si O O O Si O O O O Si O Si O Si O O O O Si O O Si Si O O Si Si O O Si O Si O O O Hf O O Hf O O Hf O O O Hf Hf Hf O O Hf O O Hf O O Hf O O O Hf O O O O O O Hf Hf O O O O O O O O O O O Hf Hf O O O O O O Hf Hf O O Hf O O Hf Hf Hf O O O O Hf O Hf Hf Hf O O U Mg O Mg O O O O O Mg O O Mg O O U O O U O O U", "tags": "110111100111101011111011101101111001010000000011000001100111110010010000122122112221122122111222111111122111211212221221112122122211222221111221111111111111111111111111", "positions_angstrom": [[1.705, 2.574, 9.141], [1.681, 8.102, 9.222], [0.545, 3.571, 8.63], [0.927, 8.676, 15.346], [10.1, 4.225, 9.795], [8.861, 7.852, 11.903], [6.77, 1.302, 13.358], [4.433, 6.752, 5.044], [5.133, 9.379, 5.54], [8.886, 9.613, 10.192], [4.869, 5.478, 9.285], [2.024, 7.432, 15.492], [6.167, 0.247, 12.313], [8.955, 9.348, 6.68], [5.152, 9.56, 11.836], [5.259, 4.156, 5.099], [4.031, 3.737, 15.107], [8.697, 3.467, 10.232], [9.904, 6.768, 18.263], [4.265, 1.469, 9.63], [6.063, 5.272, 12.63], [8.358, 6.497, 7.934], [2.235, 10.04, 11.523], [6.3, 2.815, 12.848], [3.338, 3.428, 11.066], [4.256, 7.725, 7.481], [8.584, 6.838, 9.5], [9.873, 0.844, 15.489], [6.817, 6.023, 7.857], [8.763, 1.011, 18.088], [8.439, 3.894, 11.794], [5.476, 8.122, 12.455], [5.473, 0.432, 9.274], [9.848, 2.943, 7.656], [9.446, 10.3, 7.894], [0.961, 9.515, 12.398], [4.066, 5.213, 5.478], [2.87, 2.18, 10.236], [5.896, 3.523, 7.51], [5.955, 1.586, 5.584], [10.474, 4.151, 5.367], [6.244, 3.152, 5.964], [1.408, 8.662, 7.717], [2.59, 8.597, 5.476], [10.284, 9.016, 5.755], [8.441, 7.936, 7.254], [7.251, 4.209, 12.866], [9.127, 1.869, 9.984], [6.064, 0.06, 6.198], [7.864, 3.404, 5.777], [1.165, 8.214, 6.184], [2.559, 4.74, 5.03], [1.379, 4.453, 7.533], [7.064, 0.805, 9.35], [2.057, 1.084, 11.138], [1.242, 4.994, 5.981], [0.971, 6.608, 6.013], [2.552, 6.721, 9.112], [9.272, 8.031, 10.367], [8.648, 0.436, 9.29], [5.275, 9.613, 10.209], [7.318, 4.034, 9.52], [9.262, 3.897, 6.442], [3.867, 6.323, 8.27], [2.42, 9.198, 10.133], [5.434, 0.229, 7.698], [4.122, 8.143, 5.883], [0.325, 7.775, 10.008], [6.134, 4.733, 8.571], [9.126, 5.378, 7.084], [7.634, 10.082, 6.041], [3.843, 5.244, 7.076], [4.864, 7.993, 17.115], [5.635, 7.557, 22.153], [5.634, 10.28, 21.96], [1.274, 4.072, 17.056], [9.134, 7.556, 22.152], [7.386, 5.07, 23.915], [5.37, 0.142, 19.45], [10.414, 3.876, 15.664], [9.137, 10.28, 21.96], [0.384, 2.63, 23.965], [9.134, 3.777, 23.542], [6.917, 5.209, 16.131], [4.796, 6.675, 13.618], [3.884, 5.071, 23.915], [9.132, 2.306, 22.152], [2.066, 4.863, 19.888], [3.884, 7.879, 23.967], [7.384, 2.629, 23.97], [9.124, 0.124, 19.832], [0.322, 1.108, 20.322], [7.936, 4.648, 17.787], [9.136, 9.026, 23.543], [0.385, 7.878, 23.966], [0.385, 10.321, 23.917], [10.426, 6.873, 13.624], [9.245, 5.038, 19.736], [4.076, 2.322, 14.267], [7.474, 6.167, 20.203], [8.446, 8.805, 19.463], [0.257, 4.097, 18.805], [9.374, 9.34, 16.891], [0.383, 5.071, 23.915], [2.135, 3.776, 23.541], [2.063, 1.187, 19.255], [3.869, 5.965, 20.273], [3.601, 0.458, 17.928], [7.384, 10.319, 23.917], [2.178, 5.698, 18.143], [2.39, 0.427, 15.441], [9.136, 5.03, 21.957], [2.597, 3.083, 19.323], [2.135, 10.279, 21.96], [5.635, 5.031, 21.959], [5.635, 2.306, 22.154], [7.245, 0.864, 20.199], [5.635, 3.777, 23.542], [7.384, 6.442, 22.441], [5.938, 6.331, 17.834], [2.845, 7.856, 16.884], [5.005, 8.797, 18.924], [2.135, 2.305, 22.152], [1.061, 9.644, 18.491], [3.885, 2.63, 23.968], [3.884, 1.19, 22.443], [5.68, 5.353, 19.693], [7.385, 7.878, 23.969], [2.134, 5.03, 21.958], [2.135, 9.026, 23.542], [7.843, 2.398, 16.276], [3.854, 0.97, 20.35], [0.384, 6.441, 22.44], [5.635, 9.027, 23.543], [0.383, 1.19, 22.442], [2.134, 7.557, 22.15], [3.884, 10.32, 23.918], [3.021, 3.387, 16.299], [3.796, 4.827, 13.945], [0.782, 10.435, 16.643], [0.451, 6.124, 20.401], [7.384, 1.191, 22.443], [3.884, 6.442, 22.441], [7.399, 2.699, 18.392], [1.181, 1.747, 17.496], [1.233, 6.06, 15.821], [9.901, 8.686, 13.551], [1.374, 7.551, 18.359], [6.899, 8.881, 17.003], [4.441, 3.531, 12.523], [5.653, 6.752, 15.372], [8.432, 6.644, 15.969], [4.699, 9.54, 15.824], [6.197, 0.875, 14.845], [8.426, 3.279, 19.925], [9.955, 5.641, 15.044], [3.642, 9.92, 12.321], [5.463, 3.923, 15.842], [9.21, 2.702, 14.803], [5.7, 3.531, 19.08], [8.289, 9.3, 14.424], [8.306, 7.703, 17.774], [7.99, 4.478, 14.317], [8.332, 1.433, 13.591], [4.175, 0.929, 16.03], [3.06, 7.411, 14.26], [6.093, 0.994, 17.65], [7.972, 0.369, 16.154]]}, "structure_after_r2SCAN": {"cell_angstrom": [10.5, 10.5, 29.0], "elements": "O Si Si O O O Si O O O O Si O Si Si O Si Si O O O Si Si O O O O O O O O O Si O O O Si Si O O O Si O O O O Si O Si O Si O O O O Si O O Si Si O O Si Si O O Si O Si O O O Hf O O Hf O O Hf O O O Hf Hf Hf O O Hf O O Hf O O Hf O O O Hf O O O O O O Hf Hf O O O O O O O O O O O Hf Hf O O O O O O Hf Hf O O Hf O O Hf Hf Hf O O O O Hf O Hf Hf Hf O O U Mg O Mg O O O O O Mg O O Mg O O U O O U O O U", "tags": "110111100111101011111011101101111001010000000011000001100111110010010000122122112221122122111222111111122111211212221221112122122211222221111221111111111111111111111111", "positions_angstrom": [[1.69, 2.549, 9.209], [1.7, 8.078, 9.199], [0.545, 3.571, 8.63], [1.238, 8.082, 15.27], [10.096, 4.216, 9.783], [9.17, 7.901, 11.989], [7.028, 0.739, 13.304], [4.433, 6.752, 5.044], [5.133, 9.379, 5.54], [8.945, 9.555, 10.191], [4.875, 5.486, 9.285], [2.275, 6.798, 15.438], [6.361, -0.31, 12.307], [8.955, 9.348, 6.68], [5.233, 9.147, 11.765], [5.259, 4.156, 5.099], [4.297, 3.028, 15.014], [8.714, 3.394, 10.164], [10.326, 5.746, 18.205], [4.225, 1.226, 9.694], [6.197, 4.694, 12.585], [8.358, 6.497, 7.934], [2.347, 9.918, 11.553], [6.544, 2.26, 12.808], [3.471, 3.281, 11.07], [4.256, 7.725, 7.481], [8.589, 6.841, 9.522], [10.124, -0.31, 15.163], [6.817, 6.023, 7.857], [9.504, -0.003, 17.966], [8.587, 3.615, 11.767], [5.451, 7.672, 12.367], [5.462, 0.236, 9.29], [9.848, 2.943, 7.656], [9.446, 10.3, 7.894], [1.123, 9.347, 12.49], [4.066, 5.213, 5.478], [2.873, 2.066, 10.268], [5.896, 3.523, 7.51], [5.955, 1.586, 5.584], [10.474, 4.151, 5.367], [6.244, 3.152, 5.964], [1.408, 8.662, 7.717], [2.59, 8.597, 5.476], [10.284, 9.016, 5.755], [8.441, 7.936, 7.254], [7.436, 3.687, 12.88], [9.123, 1.81, 9.882], [6.064, 0.06, 6.198], [7.864, 3.404, 5.777], [1.165, 8.214, 6.184], [2.559, 4.74, 5.03], [1.379, 4.453, 7.533], [7.04, 0.643, 9.444], [2.098, 0.986, 11.254], [1.242, 4.994, 5.981], [0.971, 6.608, 6.013], [2.561, 6.702, 9.116], [9.349, 7.997, 10.381], [8.638, 0.361, 9.286], [5.31, 9.337, 10.142], [7.318, 4.015, 9.534], [9.262, 3.897, 6.442], [3.867, 6.323, 8.27], [2.439, 9.171, 10.113], [5.434, 0.229, 7.698], [4.122, 8.143, 5.883], [0.365, 7.695, 9.98], [6.134, 4.733, 8.571], [9.126, 5.378, 7.084], [7.634, 10.082, 6.041], [3.843, 5.244, 7.076], [5.192, 7.201, 17.121], [6.318, 6.641, 22.093], [6.317, 9.364, 21.9], [1.589, 3.514, 16.906], [9.818, 6.64, 22.092], [8.07, 4.154, 23.854], [6.144, -0.885, 19.721], [10.682, 3.149, 15.544], [9.82, 9.364, 21.9], [1.067, 1.714, 23.904], [9.818, 2.861, 23.481], [7.116, 4.405, 16.164], [5.032, 6.113, 13.59], [4.567, 4.155, 23.855], [9.816, 1.39, 22.092], [2.76, 4.119, 19.786], [4.567, 6.963, 23.907], [8.068, 1.713, 23.91], [9.933, -0.868, 19.721], [1.017, 0.297, 20.288], [8.244, 3.728, 17.698], [9.819, 8.11, 23.483], [1.069, 6.962, 23.906], [1.069, 9.405, 23.857], [10.171, 6.598, 13.87], [9.905, 4.187, 19.742], [4.236, 1.65, 14.098], [8.101, 5.262, 20.098], [8.964, 7.852, 19.472], [0.9, 3.252, 18.776], [9.66, 8.27, 16.821], [1.067, 4.155, 23.855], [2.819, 2.86, 23.481], [2.714, 0.581, 19.19], [4.541, 5.105, 20.192], [3.998, -0.212, 17.684], [8.068, 9.403, 23.857], [2.676, 4.961, 17.998], [2.579, -0.304, 15.436], [9.82, 4.114, 21.897], [3.373, 2.35, 19.31], [2.819, 9.363, 21.9], [6.319, 4.115, 21.898], [6.319, 1.39, 22.094], [8.051, -0.043, 20.175], [6.319, 2.861, 23.482], [8.068, 5.526, 22.381], [6.262, 5.498, 17.838], [3.137, 7.185, 16.804], [5.342, 7.985, 18.925], [2.819, 1.389, 22.092], [1.168, 8.764, 18.533], [4.568, 1.714, 23.907], [4.568, 0.274, 22.383], [6.307, 4.358, 19.653], [8.069, 6.962, 23.908], [2.817, 4.114, 21.898], [2.818, 8.11, 23.482], [8.321, 1.404, 16.274], [4.543, 0.078, 20.23], [1.067, 5.525, 22.38], [6.319, 8.111, 23.483], [1.067, 0.274, 22.382], [2.818, 6.641, 22.09], [4.568, 9.404, 23.858], [3.256, 2.658, 16.173], [4.056, 4.221, 13.977], [0.925, 9.733, 16.747], [1.115, 5.305, 20.325], [8.067, 0.275, 22.383], [4.568, 5.526, 22.38], [8.023, 1.77, 18.412], [1.588, 0.976, 17.508], [1.415, 5.439, 15.725], [10.155, 8.47, 13.724], [1.681, 6.737, 18.302], [7.188, 8.008, 17.09], [4.689, 3.066, 12.412], [5.881, 6.017, 15.366], [8.668, 5.812, 16.073], [5.126, 8.836, 15.76], [6.444, 0.364, 14.823], [9.137, 2.398, 19.838], [10.101, 4.916, 14.906], [3.773, 9.679, 12.291], [5.734, 3.052, 15.761], [9.67, 1.662, 14.825], [6.321, 2.526, 19.085], [8.188, 8.728, 14.575], [8.693, 6.76, 17.82], [8.156, 3.909, 14.324], [8.609, 0.804, 13.38], [4.377, 0.193, 15.812], [3.253, 6.758, 14.173], [6.766, -0.025, 17.837], [7.988, -0.63, 16.225]]}, "run_times": ["melt and quench of 2 cells with the learned potential PET-MAD, 64 runs (168 atoms): 2,465 to 4,937 s each on 4 vCPUs (AMD EPYC, Intel Xeon).", "r²SCAN relaxation, 128 runs (168 atoms): 427 to 2,432 s each on 16 vCPUs (AMD EPYC, Intel Xeon).", "HSE06 single point, 4 runs (168 atoms): 837 to 1,033 s each on 16 vCPUs (AMD EPYC)."]}